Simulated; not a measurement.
{"series": "Ions by the loss of CO from FeClₙ(CO)4, in the gas", "what_changes": "the number of Cl ligands, n", "about": "These values are gathered from the members' own records, and the series may have further members that aren't given here. A pair of members is compared in the methods that have both. The methods disagree on it if two put it in opposite orders, each by more than any stated margin, and it's otherwise too close to tell if one is within that margin. Signs are counted likewise. A percentage is null where the mean size is within the margin. Agreement between methods doesn't show that they're right.", "quantities": [{"quantity": "the threshold at 0 K of dissociative ionisation, in eV", "methods_and_checks": ["A threshold is the least energy that an electron has to bring for the parts at rest, with no barrier or resonance calculated, and a negative one means that the step gives out energy. Single points in PySCF, in a triple-zeta basis with diffuse functions (quadruple zeta for CCSD(T)), on ωB97X-D3(BJ) structures, with a shared spin–orbit shift and, unless the value is vertical, zero-point energy. A member may never have been made. Each ion has the lowest form that any start reached. Other isomers weren't searched for, and may lie lower. The check that follows covers only the members that are marked as within it. On 16 measured thresholds of dissociative ionisation (of halomethanes, three hydrides and three carbonyls), ωB97M-V is off by a mean of 0.25 eV (2.1%), which passes the limit of 3% that was set beforehand, as do its trends."], "members": [{"member": "e⁻ + Fe(CO)4 → Fe(CO)3⁺ + CO + 2 e⁻", "note": "The methods disagree on the spin of Fe(CO)4: the singlet is lower in B2GP-PLYP-D3(BJ), by up to 1.11 eV. The relaxed Fe(CO)4 is taken as the triplet in every method. ωB97M-V is 0.87 eV from CCSD(T) for this value, so the main value is unsure. Its own record has more doubts.", "ωB97M-V": 7.89, "PBE0-D3(BJ)": 8.49, "r²SCAN-D4": 9.51, "B2GP-PLYP-D3(BJ)": 8.96, "CCSD(T)": 8.76}, {"member": "e⁻ + FeCl(CO)4 → FeCl(CO)3⁺ + CO + 2 e⁻", "note": "ωB97M-V lies 0.52 eV outside the other functionals' range for this value, so the main value is unsure. In smaller compounds of transition metals where it did so, CCSD(T) usually lay towards the others.", "ωB97M-V": 8.26, "PBE0-D3(BJ)": 8.78, "r²SCAN-D4": 9.83, "B2GP-PLYP-D3(BJ)": 9.54}, {"member": "e⁻ + FeCl2(CO)4 → FeCl2(CO)3⁺ + CO + 2 e⁻", "note": "The methods disagree on the spin of FeCl2(CO)3⁺: the quartet is lower in PBE0-D3(BJ) and r²SCAN-D4, by up to 0.34 eV. The relaxed FeCl2(CO)3⁺ is taken as the sextet in every method.", "ωB97M-V": 9.34, "PBE0-D3(BJ)": 9.36, "r²SCAN-D4": 10.07, "B2GP-PLYP-D3(BJ)": 9.52}], "agreement": {"margin": 0.05, "all methods": {"on_each_member's_sign": {"agree": 3, "disagree": 0}, "on_each_pair's_order": {"agree": 2, "disagree": 0, "too_close_to_tell": 1}}, "PBE0-D3(BJ) against ωB97M-V": {"on_each_member's_sign": {"agree": 3, "disagree": 0}, "on_each_pair's_order": {"agree": 3, "disagree": 0}, "mean_difference": 0.38, "mean_absolute_difference_as_percent_of_the_mean_size": 4.5, "mean_absolute_difference_in_changes_between_members_as_percent_of_their_mean_size": 40.0}, "r²SCAN-D4 against ωB97M-V": {"on_each_member's_sign": {"agree": 3, "disagree": 0}, "on_each_pair's_order": {"agree": 3, "disagree": 0}, "mean_difference": 1.31, "mean_absolute_difference_as_percent_of_the_mean_size": 15.4, "mean_absolute_difference_in_changes_between_members_as_percent_of_their_mean_size": 61.4}, "B2GP-PLYP-D3(BJ) against ωB97M-V": {"on_each_member's_sign": {"agree": 3, "disagree": 0}, "on_each_pair's_order": {"agree": 2, "disagree": 0, "too_close_to_tell": 1}, "mean_difference": 0.843, "mean_absolute_difference_as_percent_of_the_mean_size": 9.9, "mean_absolute_difference_in_changes_between_members_as_percent_of_their_mean_size": 75.9}}}, {"quantity": "the threshold at 0 K of dissociative attachment, with the electron on what remains, in eV", "methods_and_checks": ["A threshold is the least energy that an electron has to bring for the parts at rest, with no barrier or resonance calculated, and a negative one means that the step gives out energy. Single points in PySCF, in a triple-zeta basis with diffuse functions (quadruple zeta for CCSD(T)), on ωB97X-D3(BJ) structures, with a shared spin–orbit shift and, unless the value is vertical, zero-point energy. A member may never have been made. Each ion has the lowest form that any start reached. Other isomers weren't searched for, and may lie lower. Thresholds of attachment aren't checked against measurements."], "members": [{"member": "e⁻ + Fe(CO)4 → Fe(CO)3⁻ + CO", "note": "The methods disagree on the spin of Fe(CO)4: the singlet is lower in B2GP-PLYP-D3(BJ), by up to 1.11 eV. The relaxed Fe(CO)4 is taken as the triplet in every method. The methods disagree on the spin of Fe(CO)3⁻: the quartet is lower in B2GP-PLYP-D3(BJ), by up to 0.21 eV. The relaxed Fe(CO)3⁻ is taken as the doublet in every method. Its own record has more doubts.", "ωB97M-V": -0.09, "PBE0-D3(BJ)": -0.14, "r²SCAN-D4": -0.24, "B2GP-PLYP-D3(BJ)": 0.17, "CCSD(T)": -0.14}, {"member": "e⁻ + FeCl(CO)4 → FeCl(CO)3⁻ + CO", "note": "The double hybrid lies 0.91 eV outside the other functionals' range for this value. Either side may be wrong, as where one determinant describes a species badly. In the reference determinant of B2GP-PLYP-D3(BJ), FeCl(CO)3⁻ is a mixture of spins (⟨S²⟩ is 3.06, against 2.00 for a pure triplet), which makes B2GP-PLYP-D3(BJ) less sure.", "ωB97M-V": -1.64, "PBE0-D3(BJ)": -1.7, "r²SCAN-D4": -1.72, "B2GP-PLYP-D3(BJ)": -0.73}, {"member": "e⁻ + FeCl2(CO)4 → FeCl2(CO)3⁻ + CO", "note": "In the reference determinant of B2GP-PLYP-D3(BJ), FeCl2(CO)3⁻ is a mixture of spins (⟨S²⟩ is 1.25, against 0.75 for a pure doublet), which makes B2GP-PLYP-D3(BJ) less sure.", "ωB97M-V": -1.93, "PBE0-D3(BJ)": -2.12, "r²SCAN-D4": -2.2, "B2GP-PLYP-D3(BJ)": -1.94}], "agreement": {"margin": 0.05, "all methods": {"on_each_member's_sign": {"agree": 2, "disagree": 1}, "on_each_pair's_order": {"agree": 3, "disagree": 0}}, "PBE0-D3(BJ) against ωB97M-V": {"on_each_member's_sign": {"agree": 3, "disagree": 0}, "on_each_pair's_order": {"agree": 3, "disagree": 0}, "mean_difference": -0.1, "mean_absolute_difference_as_percent_of_the_mean_size": 8.2, "mean_absolute_difference_in_changes_between_members_as_percent_of_their_mean_size": 7.6}, "r²SCAN-D4 against ωB97M-V": {"on_each_member's_sign": {"agree": 3, "disagree": 0}, "on_each_pair's_order": {"agree": 3, "disagree": 0}, "mean_difference": -0.167, "mean_absolute_difference_as_percent_of_the_mean_size": 13.7, "mean_absolute_difference_in_changes_between_members_as_percent_of_their_mean_size": 10.3}, "B2GP-PLYP-D3(BJ) against ωB97M-V": {"on_each_member's_sign": {"agree": 2, "disagree": 1}, "on_each_pair's_order": {"agree": 3, "disagree": 0}, "mean_difference": 0.387, "mean_absolute_difference_as_percent_of_the_mean_size": 32.2, "mean_absolute_difference_in_changes_between_members_as_percent_of_their_mean_size": 50.0}}}]}